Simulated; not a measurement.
{"step": "Mo(N(CH3)2)4* → Mo(N(CH3)2)3* + N(CH3)2*", "covered_by": "C2H5*, 6 in the cell, or 3.4 a nm²", "face": "Mo(110)", "about": "Part of a network of reactions for the thermal atomic layer deposition of Mo on itself. The slab was cut from the crystal at rev-vdW-DF2's lattice (a = 3.149 Å), and is 6.7 Å thick, with its lowest 50% of atoms held. In rev-vdW-DF2's tests of this slab with Cl, CO and an adatom, a finer k-mesh than the energies' moved an energy of adsorption by up to 0.03 eV (1.5%), a wider cell (where the site was the same) by 0.02 eV (0.8%), and more held layers by 0.02 eV (0.9%), where the percentages are of those energies' mean size. ", "method": "Plane-wave PAW DFT in our DFT code. rev-vdW-DF2 made the structures and vibrations, from starts that learned potentials proposed, and r²SCAN+rVV10, optB88-vdW and RPBE are single points on those structures. optB88-vdW is close kin to rev-vdW-DF2, so their agreement shows little. RPBE has no dispersion, so it binds large fragments too weakly, to the slab and to each other. A star marks what is adsorbed. Energies are electronic, with no zero-point energy unless they say so. PET-MAD ran with D3 dispersion. The slab is Mo100, with its lowest 50 atoms held, in a cell of 1.75 nm² by 25 Å, with a dipole correction. Its k-mesh is 2×2 shifted for structures and 3×3 for energies, which are extrapolated from a Gaussian smearing of 0.2 eV. Each energy had a search for lower electronic states. rev-vdW-DF2's also tested for a magnet, and the other methods have spin only where it found one. In a bond or a structure the slab's atoms are marked (s) and the layer's (l), and z is from the slab's highest atom under the layer alone. Atoms count as bonded within 1.22 times the sum of their covalent radii plus 0.1 Å, and hollows of different stacking aren't told apart. Wavenumbers are with the slab held still, so by the reduced mass the stretch of a bond to one of its atoms is too low, by up to about half where that atom is much the lighter. The layer is held still too, so the stretch of a heavy atom's bond to one of its light atoms can be several times too low. The layer's copies are spectators, and whatever the equation names is added to them. Every structure has that same count, which stay whole on the slab but are arranged anew, and its energy is taken against the layer alone, as its own search arranged it, which needn't be the lowest way. What is added can squeeze the spectators into the rest of a small cell, which can cost more than on a wide face at this coverage. Only a metal atom that is added, bare or in a complex, may bond to spectators, and not if one of its ligands is their like. Any other bond to one counts as another species, and so as another step. Whether such a layer would form, or last at a process's temperature, isn't tested here. Each reactant and product is at its lowest found, in a cell of its own with the whole layer. But Mo(N(CH3)2)4* was sought by landing the free molecule, so a lower form may lie behind a barrier. A path may pass through such a form, and the values still count from the given one.", "the_layer_alone_in_rev-vdW-DF2": {"copies_by_their_bonds": {"C to 1 Mo; C to 3 Mo; H to 1 Mo": 3, "C to 1 Mo; C to 3 Mo; H to 1 Mo (×2)": 2, "C to 1 Mo; C to 3 Mo; H to 1 Mo (×3)": 1}}, "search": "The learned potential PET-MAD began 18 scans and 40 guesses with the bonds half made, tried tops in 80 further arrangements of the spectators, and refined the lowest. DFT tried 2 of its lowest paths, and a lower one may exist. Moves between sites, of the spectators too, are taken to be faster than the step.", "known_errors": ["Against 15 barriers of small molecules on Ru, Rh, Ir and NiAl, derived from measurements (three are those of functionals that match molecular beams, one of them RPBE), the mean absolute error was 0.41 eV (46% of the mean size) in rev-vdW-DF2, 0.50 (55%) in r²SCAN+rVV10, 0.35 (39%) in optB88-vdW and 0.16 (18%) in RPBE. On average rev-vdW-DF2 put the 7 from the gas 0.56 eV (77%) too low, the 5 splittings on the surface 0.29 eV (31%) too low and the 3 recombinations 0.28 eV (22%) too high. In rev-vdW-DF2, 29 differences between them of over 0.2 eV (0.87 on average) were 58% off, and 86% had the right sign. So rev-vdW-DF2 missed our pass mark (0.2 eV and 25%, with differences under 50% off and 85% right in sign). RPBE met it. Trends between faces are barely tested. No measured case had a halogen, a precursor or a large ligand, or was on Mo or a silicide.", "In all 26 whole reactions that were checked against tabulated enthalpies (of metal halides, carbonyls and RuO₄), all four methods put the way from the gaseous precursor to the film too far uphill, by a mean 1.6 to 1.9 eV a molecule (47% to 57% of the mean size). Their spread doesn't show this error, and how it's shared among the steps is unknown.", "That check is of clean faces. Among spectators only two values were checked, water's binding among O on Ru and CO's barrier to burning among O on Rh (with 0.44 of a layer, against the measured 0.5), and the mean absolute error was 0.18 eV (20% of the mean size) in rev-vdW-DF2, 0.33 (37%) in r²SCAN+rVV10, 0.18 (21%) in optB88-vdW and 0.27 (30%) in RPBE. These are too few for a pass.", "A lower arrangement may exist. A fragment that is no step's reactant has seldom had such a start.", "Of 161 random states and tops on covered faces, a search twice as long from another seed found one lower by over 0.1 eV for 29 (18%), by 1.12 eV at most, and only a higher one for 25. It found one for 1 of the 2 that had none.", "In 14 random cases with no spin in the narrower cells, VASP's r²SCAN+rVV10 gave the saddles' heights over their two ends within 0.008 eV of this program's on average (1.0% of their mean size), and 0.04 eV at worst."], "outcome": "The top is a saddle that was converged on DFT's forces, with a negative curvature along its mode. DFT relaxations from its two sides gave the structures before and after it. Those could stop at 0.05 eV/Å, so either may be a shelf and no true minimum.", "top_above_the_reactants_eV": {"covered": {"rev-vdW-DF2": 0.49, "r²SCAN+rVV10": 0.49, "optB88-vdW": 0.53, "RPBE": 0.56, "range": "0.07 eV, 14% of their mean size (0.04 eV without RPBE)"}, "clean": {"rev-vdW-DF2": 0.05, "r²SCAN+rVV10": 0.05, "optB88-vdW": 0.04, "RPBE": -0.04}}, "top_above_the_free_molecule_eV": {"covered": {"rev-vdW-DF2": -1.86, "r²SCAN+rVV10": -2.18, "optB88-vdW": -2.1, "RPBE": 2.11, "range": "4.29 eV, 208% of their mean size (0.32 eV without RPBE)", "signs": "differ, but only by RPBE's"}, "clean": {"rev-vdW-DF2": -3.96, "r²SCAN+rVV10": -4.35, "optB88-vdW": -3.94, "RPBE": -0.52}}, "rise_of_the_top_from_the_clean_face_eV": {"rev-vdW-DF2": 2.1, "r²SCAN+rVV10": 2.17, "optB88-vdW": 1.84, "RPBE": 2.63, "range": "0.79 eV, 36% of their mean size (0.33 eV without RPBE)", "signs": "agree"}, "entrance": "PET-MAD pressed the molecule through the layer onto the slab and lifted it off in several ways, and DFT relaxed only the highest point of the lowest one or two, with the height of its centre held and springs that keep its bonds from stretching far, which can raise it. A point whose layer then moved by over 0.8 Å is passed over, so the easiest way in may be lower. It lay 5.3 Å from the slab, and at -0.11 eV against the free molecule in rev-vdW-DF2. So no clear barrier over the gas was seen, but the potential may hide one further in.", "rates": {"about": "By transition-state theory, at kT/h over the highest in free energy of the top and the two sides, with no tunnelling, diffusion or count of equivalent paths. Where two fragments meet, a constant is per site, and is to be multiplied by both coverages. The adsorbate's atoms vibrate harmonically on a rigid slab, with imaginary modes and those under 50 cm⁻¹ raised to that, which understates the entropy of what is loosely bound. They leave out the layer's own vibrations and the entropy of its arrangements. The products apart have no energy here, so no rise to them is counted.", "°C": [200, 300, 400], "forward": {"rev-vdW-DF2_zero_point_change_to_the_top_eV": -0.08, "rev-vdW-DF2_prefactor_over_the_top_at_300_°C_per_s": "1.1e+13", "log10_rate_constant_per_s": {"rev-vdW-DF2": [8.7, 9.5, 10.1], "r²SCAN+rVV10": [8.7, 9.5, 10.1], "optB88-vdW": [8.3, 9.2, 9.8], "RPBE": [8.0, 8.9, 9.5], "range": [0.7, 0.6, 0.6], "range_without_RPBE": [0.4, 0.3, 0.3]}}, "from_the_gas": {"about": "Of an ideal gas that is trapped at every collision, and then either leaves or takes this step, on 15 sites a nm². It assumes a free way to where the path begins, which may be a ready hole in the layer, so the real chance may be orders of magnitude lower.", "collisions_per_site_and_s_at_10_Pa": [4900.0, 4400.0, 4100.0], "log10_chance_per_collision_if_the_way_in_is_free": {"rev-vdW-DF2": [0.0, 0.0, 0.0], "r²SCAN+rVV10": [0.0, 0.0, 0.0], "optB88-vdW": [0.0, 0.0, 0.0], "RPBE": [-31.4, -27.4, -24.7], "range": [31.4, 27.4, 24.7], "range_without_RPBE": [0.0, 0.0, 0.0]}}}, "in_rev-vdW-DF2": {"apart": {"Mo(N(CH3)2)4*": "Mo to 3 Mo; N to 1 Mo (×3)"}, "along_the_path": {"before": {"eV_against_the_top_on_the_structures_mesh": -0.5, "parting_Mo1–N24_Å": 2.19, "bonded": "Mo to 3 Mo; N to 1 Mo (×3)"}, "top": {"eV_against_the_top_on_the_structures_mesh": 0.0, "parting_Mo1–N24_Å": 2.9, "bonded": "Mo to 3 Mo; N to 1 Mo (×3); C to 1 Mo (×2); H to 1 Mo (×2)"}, "after": {"eV_against_the_top_on_the_structures_mesh": -0.36, "parting_Mo1–N24_Å": 3.5, "bonded": "Mo to 3 Mo; N to 1 Mo (×2); N to 2 Mo; H to 1 Mo"}}, "at_the_top": {"bonds_to_the_slab_Å": {"Mo1–Mo(s)": [2.59, 2.78, 2.81], "N6–Mo(s)": [2.24], "N15–Mo(s)": [2.29], "C20–Mo(s)": [2.65], "H21–Mo(s)": [2.02], "N24–Mo(s)": [2.2], "C25–Mo(s)": [2.63], "H27–Mo(s)": [2.04]}, "own_bonds_Å": {"Mo1–N6": 2.07, "C2–N6": 1.46, "N6–C7": 1.47, "Mo1–N15": 2.07, "C11–N15": 1.48, "N15–C16": 1.46, "C20–H21": 1.16, "C20–N24": 1.45, "N24–C25": 1.45, "C25–H27": 1.17, "Mo1–N33": 2.04, "C29–N33": 1.45, "N33–C34": 1.45}, "bader_charge_e": -0.97, "bader_charges_e": {"Mo1": 1.13, "C2": 0.3, "N6": -1.09, "C7": 0.29, "C11": 0.3, "N15": -1.08, "C16": 0.3, "C20": 0.29, "N24": -1.07, "C25": 0.26, "C29": 0.33, "N33": -1.05, "C34": 0.35}, "work_function_eV": {"the_layer_alone": 3.22, "with_it": 2.95}, "wavenumbers_cm-1": "164i 61 65 69 85 99 113 119 133 152 155 173 179 182 207 209 216 219 230 231 246 251 261 268 283 291 296 305 310 317 347 371 393 456 463 508 513 527 547 869 897 908 927 982 999 1001 1021 1024 1039 1042 1052 1085 1092 1093 1100 1107 1122 1122 1126 1160 1180 1183 1207 1274 1323 1351 1358 1367 1370 1373 1380 1386 1389 1393 1396 1398 1400 1410 1411 1418 1424 1426 1431 1441 1447 1528 1534 2134 2253 2671 2808 2824 2831 2845 2856 2868 2875 2881 2882 2889 2904 2930 2941 2966 2993 2996 3011 3020 3020 3046 3114", "to_the_nearest_spectators_Å": ["H12–H(l) 1.81", "H8–H(l) 1.81", "H13–H(l) 1.93"], "structure_Å": "Mo1 0.00 0.00 2.26; C2 -0.46 2.99 2.80; H3 -1.49 2.70 2.57; H4 -0.28 4.00 2.33; H5 -0.34 3.12 3.89; N6 0.47 2.01 2.26; C7 1.77 2.22 2.92; H8 2.07 3.28 2.81; H9 2.56 1.61 2.44; H10 1.73 1.97 3.99; C11 -1.82 -2.06 3.16; H12 -2.69 -2.70 2.97; H13 -0.91 -2.63 2.93; H14 -1.80 -1.79 4.23; N15 -1.89 -0.84 2.32; C16 -3.01 -0.05 2.82; H17 -3.97 -0.55 2.57; H18 -3.03 0.94 2.35; H19 -2.97 0.06 3.92; C20 1.96 -3.20 2.51; H21 2.16 -4.11 1.82; H22 2.62 -3.43 3.37; H23 0.91 -3.33 2.83; N24 2.20 -1.88 1.97; C25 3.46 -1.33 2.41; H26 3.79 -1.72 3.39; H27 4.38 -1.65 1.77; H28 3.42 -0.23 2.47; C29 -0.45 0.56 5.19; H30 -1.20 1.18 4.68; H31 -0.99 -0.10 5.90; H32 0.17 1.24 5.82; N33 0.35 -0.20 4.25; C34 1.28 -1.02 5.01; H35 0.75 -1.71 5.69; H36 1.91 -1.61 4.34; H37 1.94 -0.39 5.65; Mo(s) -1.44 -1.04 0.08; Mo(s) 1.24 -0.99 0.20; Mo(s) 0.44 1.63 0.05; Mo(s) 2.17 -3.53 -0.11; Mo(s) 4.04 -1.01 -0.14; H(l) -3.73 -3.75 1.91; H(l) 2.66 4.69 1.84; H(l) -0.65 -4.22 1.86"}}, "notes": ["Where a top lies below the reactants or the products, the barrier is only the rise to the higher of those.", "In RPBE the reactant lies above the free molecule at this structure, so barriers and rates from that state mean little there."], "doubts": ["Some of these results are doubtful; see the notes after them."], "notes_on_the_results": {"doubts": ["In rev-vdW-DF2 1 of 4 starts of Mo(N(CH3)2)4* on the clean face didn't stay as they were. The lowest of those became Mo(N(CH3)2)3* + N(CH3)2*, 0.15 eV above the given state, which may be short-lived."]}, "run_times": ["a search for a fragment's layers with the learned potential PET-MAD (233 atoms): 8,988 s on 16 vCPUs (AMD EPYC).", "anneals by molecular dynamics, and relaxations with a learned potential, and not DFT (142 atoms): 58 s on one shared H100.", "relaxations with a learned potential, and not DFT (142 atoms): 1 s on one shared H100.", "rev-vdW-DF2 relaxation of a slab in our DFT code, 4 runs (142 atoms): 191 to 238 s each on 16 vCPUs (AMD EPYC).", "rev-vdW-DF2 single point on a slab in our DFT code, with a search for lower electronic states, 2 runs (142 atoms): 86 to 806 s each on 16 vCPUs (AMD EPYC, Intel Xeon).", "a search for a fragment's poses with the learned potential PET-MAD (137 atoms): 849 s on 16 vCPUs (AMD EPYC).", "a search for a step's saddles with the learned potential PET-MAD, 2 runs (137 to 179 atoms): 1,528 to 4,132 s each on 16 vCPUs (AMD EPYC, Intel Xeon).", "a search for a fragment's poses among spectators with the learned potential PET-MAD (179 atoms): 2,939 s on 16 vCPUs (Intel Xeon).", "rev-vdW-DF2 search for a saddle and its ends in our DFT code, with the learned potential PET-MAD choosing the steps (179 atoms): 9,454 s on 16 vCPUs (Intel Xeon).", "r²SCAN+rVV10 single point on a slab in our DFT code, with a search for lower electronic states, 2 runs (142 to 179 atoms): 361 to 381 s each on 16 vCPUs (AMD EPYC).", "optB88-vdW single point on a slab in our DFT code, with a search for lower electronic states, 2 runs (142 to 179 atoms): 124 to 192 s each on 16 vCPUs (AMD EPYC, Intel Xeon).", "RPBE single point on a slab in our DFT code, with a search for lower electronic states, 2 runs (142 to 179 atoms): 85 to 133 s each on 16 vCPUs (AMD EPYC).", "a run of our DFT code that needed more memory (179 atoms): 496 s on 16 vCPUs (AMD EPYC).", "rev-vdW-DF2 single point on a slab in our DFT code, with a search for lower electronic states (179 atoms): 763 s on 32 vCPUs (AMD EPYC).", "rev-vdW-DF2 force constants of an adsorbate by finite differences in our DFT code, 7 runs (179 atoms): 1,085 to 2,833 s each on 16 vCPUs (AMD EPYC, Intel Xeon)."]}